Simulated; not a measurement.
{"formula": "Ba3Ru2O7", "space_group": "I4/mmm", "property": "surface energy and work function", "of": {"face": "(1 0 3)", "termination": "half a plane of O, with Ba at 0.17 Å beneath it as cut"}, "method": {"name": "r²SCAN on a slab", "program": "dft", "known_error": "In our r²SCAN tests on four faces of Fe and Ni, work functions were 0.25 to 1.0 eV too low, and Fe's mean surface energy matched measurement; other magnets' are untested."}, "notes": ["The slab was started in the crystal's magnetic order, and no other was tried at the face.", "The surface stress is rough: in our test on one face of a metal, it went from 0.8 to 1.9 N/m with the mesh and the thickness.", "The moments are sizes, for each element's outermost atoms, however deep those lie. Each is within a sphere whose radius is about 0.4 of its atom's shortest bond, so a change in that bond at the face changes the value by that alone.", "The cut leaves half of one plane on each side, and a face that ends in a whole plane can have very different values.", "The cut breaks 28.4 Ba–O (2.75 to 2.85 Å) and 6.1 Ru–O (2.01 to 2.02 Å) bonds per nm², for the two new faces together.", "The slab is bare and stoichiometric. A learned potential (PET-OMat) chose its cut and starting positions, from which r²SCAN relaxed it. A reconstruction may have been missed, and no other thickness was tried.", "The remaining notes are on the crystal's structure and ground state.", "Without a U, r²SCAN can turn an insulating oxide or halide with moments into a metal.", "r²SCAN can give a metal moments that are too large, or that the real one lacks, and can choose the wrong order."], "caution": "Some of these results are doubtful; see the notes after them.", "structure": {"cell": {"a": 4.032, "c": 21.226}, "sites": [["Ba", "2a", 0, 0, 0], ["Ba", "4e", 0, 0, 0.1833], ["Ru", "4e", 0, 0, 0.4051], ["O", "2b", 0, 0, 0.5], ["O", "4e", 0, 0, 0.3112], ["O", "8g", 0, 0.5, 0.095]], "relaxed_in": "r²SCAN", "starting_structure": "a calculated one, made by putting other elements into a structure from the Materials Project or the Crystallography Open Database and relaxing it with the learned potential PET-OMat", "slab": {"atoms": 72, "thickness_A": 10.5, "surface_cell": {"a": 4.03, "b": 24.43, "gamma": 90.0}}}, "values": {"surface_energy_J_per_m2": 1.26, "work_function_eV": 2.32, "tensile_surface_stress_averaged_over_directions_N_per_m": 0.9, "outer_atoms_move_out_from_slab_middle_A": {"O": 0.01}, "moment_within_spheres_of_topmost_atoms_μB": {"Ru": {"least": 1.01, "greatest": 1.44}}, "their_moment_within_spheres_in_the_crystal_μB": {"Ru": 1.14}}, "ground_state": {"method": "r²SCAN", "program": "dft", "energy_above_hull_meV_per_atom": 10, "magnetic_order": "ferromagnetic", "kind_of_order_is_decided_in_this_method": false}, "notes_on_the_results": {"notes": ["Those differ slightly, which adds to the error of any difference between the runs, and can by itself fail a check.", "Relaxing moves O atoms by up to 1.5 Å, so the values are of a face that has rearranged, and may no longer end as it was cut.", "Another cut of this face gives 1.24 J/m², as the mean of its two sides.", "Another cut of this face, which the learned potential puts about as low or lower, wasn't calculated to the end or failed a check.", "The remaining notes are on the crystal's structure and ground state.", "The magnetic order is undecided, since the lowest states are too close to rank with confidence.", "The ground state leaves out spin–orbit coupling, which is strong on Ru, and can change or remove the moments, and with them the order and any gap."]}, "run_times": {"this_property": ["The learned potential PET-OMat, first guess at the structure, which DFT may not use (12 atoms): 11 s on 4 vCPUs (AMD EPYC).", "The learned potential PET-OMat, screening and relaxations of candidate slabs, 4 runs: from 94 s (at most 96 atoms, 1 face) to 3.9 min (at most 96 atoms, 12 faces) on 16 vCPUs, summing to 9.2 min.", "r²SCAN relaxation in a fixed cell (12 atoms, 81 k-points, spin-polarised, cell with vacuum, 4 steps): 24 s on 4 vCPUs (Intel Xeon 6975P-C).", "r²SCAN relaxation in a fixed cell (72 atoms, 20 k-points, spin-polarised, cell with vacuum, 6 steps): 11 s on one H100 GPU.", "r²SCAN relaxation in a fixed cell, 2 runs (spin-polarised, cell with vacuum, 7 steps): 2.5 min (72 atoms, 18 k-points) and 8.0 min (36 atoms, 27 k-points) on 16 vCPUs.", "r²SCAN single point, 2 runs (12 atoms, spin-polarised): 28 s (196 k-points, cell with vacuum) and 3.2 min (1,372 k-points) on 4 vCPUs.", "r²SCAN single point, 7 runs (spin-polarised): from 48 s (12 atoms, 1,330 k-points) to 3.7 min (72 atoms, 35 k-points, cell with vacuum) on 16 vCPUs (AMD EPYC), summing to 16 min.", "r²SCAN relaxation in a fixed cell (36 atoms, 27 k-points, spin-polarised, cell with vacuum, 10 steps): 29 min on 16 vCPUs (Intel Xeon).", "Together these used 18 vCPU-hours and 11 s of an H100.", "These runs were for 5 cuts of its faces together."]}}